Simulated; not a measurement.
{"formula": "Mg5Zn4", "space_group": "P6_3/mcm", "property": "Bader charges", "method": {"name": "r²SCAN, with Bader's analysis of the density", "program": "our DFT code", "known_error": "In our tests on over 100 crystals, our DFT code's and VASP's mean charges of an element differed by 0.01 e in the median, and by about 0.3 e at most, in perchlorates, where our DFT code's match a calculation with all the electrons."}, "notes": ["Sites are numbered by element in the order of the structure's list, and are given only where an element's atoms differ by 0.05 e or more.", "A Bader charge is not an oxidation state: in a salt it's usually smaller, and in an alloy it also counts how the atoms share the space.", "Our own script averages the atoms' charges, and gives any maximum of the density on a bond between two like atoms of a non-metal or metalloid to those atoms.", "Electrons between the atoms, as in an electride, count as an atom's unless the density has a maximum there."], "structure": {"cell": {"a": 8.142, "c": 5.726}, "sites": [["Mg", "4d", "1/3", "2/3", 0], ["Mg", "6g", 0.2972, 0, 0.25], ["Zn", "2b", 0, 0, 0], ["Zn", "6g", 0.634, 0, 0.25]], "relaxed_in": "r²SCAN", "starting_structure": "a calculated one from the Alexandria database"}, "values": {"mean_charges_e": {"Mg": 1.49, "Zn": -1.86}, "charges_of_unlike_sites_e": {"Zn1": -0.98, "Zn2": -2.16}, "mean_basin_volumes_Å3": {"Mg": 7.0, "Zn": 32.4}}, "ground_state": {"method": "r²SCAN", "program": "our DFT code", "energy_above_hull_meV_per_atom": 85, "magnetic_order": "none"}, "notes_on_the_results": {"notes": ["The remaining notes are on the crystal's structure and ground state.", "Another structure of this formula, one from Alexandria in space group C2/m, lies 7 meV per atom below the crystal."]}, "run_times": {"this_property": ["Our DFT code, r²SCAN single point with Bader charges (18 atoms, 324 k-points): 57 s on 4 vCPUs (Intel Xeon)."]}}